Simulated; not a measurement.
{"material": "amorphous SiO₂/largely crystalline HfO₂ with an oxide layer of Gd", "family": "dipole layers between amorphous silica and largely crystalline hafnia", "design": {"dopant": "Gd", "codopant": null, "share": 50}, "added_cations_1e14_per_cm2": {"Gd": 7.26}, "method": "Learned potentials made this structure. NEP89 quenched the two films, and PET-MAD relaxed them, and then, with every mass set to 25 u, melted the middle of the stack at 5000 K, held it at 3200 K for 4.5 ps, cooled it to 1400 K in 9 ps and then to 100 K, and relaxed it. r²SCAN in VASP at 420 eV (PAW, Γ point, dipole correction) then relaxed it for up to 12 steps, towards 0.12 eV/Å. Atoms tagged 0 stayed where the potentials put them, and those tagged 2 moved as one body. A threshold shift is the vacuum step of a blank, which is the same stack with a layer of HfO₂, less this stack's. The learned potential is poor for open 4f shells, so it melted Y in place of Gd, and only the DFT relaxation tells the two apart. There Gd is trivalent, with its 4f electrons held in the core, so their levels are left out of the gap. Our DFT code has no PAW file of Eu, Gd or Yb with 4f in the core, so VASP calculated these cells. The undoped ones are our DFT code's.", "check_against_measurements": "This method missed its check: for six elements, differences between mean shifts were 0.32 V off, where 0.25 was allowed and predicting no change gives 0.44. That supports a large change's direction, and not its size. The other quantities are unchecked. Measured with Gd alone, in other stacks: about −0.35 V from a cap of unknown dose, though +0.11 V without the gate's silicon overlayer (Caraveo-Frescas et al., Applied Physics Letters, 2012).", "limits": "There is no silicon channel, gate metal or fixed charge, and the layer was put at the interface by hand. The potentials have no explicit long-range electrostatics. PET-MAD's energies favour large dipoles more than r²SCAN's do, so it probably exaggerates differences between layers. The slab's free faces can set its gap. The melt's height is fixed by an assumed volume for each oxide, which the added thickness mostly repeats.", "note": "This is one small glass. Its step scatters from glass to glass by 0.6 to 1.2 V, depending on the layer, so only the mean of many is a prediction. A state's shares are of its weight inside VASP's PAW spheres, and another division would give other shares.", "zero_of_the_shifts": "The blank only adds HfO₂ to HfO₂, which should shift nothing, yet its vacuum step lies 0.26 ± 0.05 V from that of the stack with no layer, for an unknown cause. So the zero of these shifts is unsure by about that much, and those from the blank were mostly more negative than the measured ones.", "threshold_shift_of_all_cells_V": {"mean": -0.396, "standard_error": 0.07, "cells": 127, "mean_from_the_stack_with_no_layer": -0.132}, "r2SCAN": {"vacuum_step_hafnia_less_silica_eV": -0.971, "slab_gap_eV": 4.373, "highest_filled_state_shares": {"O": 0.94, "Si": 0.02, "Hf": 0.02, "Gd": 0.02}, "lowest_empty_state_shares": {"O": 0.26, "Si": 0.04, "Hf": 0.22, "Gd": 0.48}, "threshold_shift_V": 0.087, "largest_force_left_eV_per_angstrom": 0.141, "dopants": {"Gd": {"effective_coordination_number": 5.35, "oxygen_bond_angstrom": 2.293, "share_of_its_oxygens_on_Si": 0.44, "share_of_its_oxygens_on_Hf": 0.64}}, "Si_O_Si_bridges": 40, "oxygens_on_one_Si": 15, "O_O_bonds": 0}, "structure_from_the_learned_potentials": {"cell_angstrom": [10.5, 10.5, 29.0], "elements": "O Si O O O O Si O O O Si O O Si O O Si Si Si O O Si O O O Si Si O Si O O O Si O O Si Si O O Si O Si O Si O O O O Si Si O O Si O O Si O O Si O O O O O O O Si O O O Si O O O Hf O O O O O Hf O O Hf O O Hf O O O Hf O O O Hf O O O Hf O Hf O O O O O O O O O O O Hf O O Hf Hf Hf O O Hf O O Hf Hf Hf Hf Hf Hf Hf O O O Hf Hf Hf O O O O O O Hf O O O O O Gd Gd O Gd O O O Gd Gd Gd Gd O O Gd O O", "tags": "01001000101100110111010010110011010010011000100000010010000101110110111111221222111211221221211221211122211212222211212222212122211111112111121211111111111111111111", "positions_angstrom": [[7.891, 5.193, 6.312], [9.35, 2.009, 10.442], [6.822, 0.282, 8.042], [1.609, 0.13, 7.993], [1.882, 1.476, 10.247], [0.536, 1.276, 5.871], [8.693, 3.921, 6.977], [8.406, 7.182, 8.014], [3.266, 9.415, 16.341], [0.491, 7.145, 7.906], [8.792, 4.733, 10.065], [7.86, 1.892, 9.84], [2.058, 3.404, 5.363], [9.74, 7.282, 8.952], [9.834, 5.991, 10.029], [7.308, 7.448, 10.916], [4.563, 2.6, 8.251], [3.502, 10.362, 13.096], [3.792, 7.464, 11.776], [7.852, 4.512, 14.856], [5.439, 8.671, 7.746], [8.795, 1.198, 13.244], [3.94, 5.146, 5.224], [1.858, 6.798, 5.633], [3.84, 8.938, 12.385], [4.308, 0.776, 5.922], [6.989, 3.151, 14.58], [2.025, 10.339, 13.737], [6.03, 9.64, 8.896], [7.02, 7.79, 5.84], [4.841, 8.903, 18.337], [4.816, 7.762, 14.916], [7.302, 1.797, 8.308], [9.77, 8.495, 9.994], [4.41, 7.724, 5.478], [0.564, 7.515, 6.31], [6.281, 6.246, 10.74], [9.622, 7.086, 5.682], [4.414, 2.258, 5.174], [3.091, 2.207, 11.065], [9.592, 1.232, 11.814], [1.221, 1.483, 8.795], [6.127, 2.892, 8.349], [3.434, 6.524, 5.96], [0.978, 3.703, 18.449], [3.928, 3.719, 7.297], [5.436, 10.142, 5.565], [4.317, 1.161, 7.514], [8.194, 6.815, 6.433], [3.628, 3.622, 5.708], [8.135, 2.38, 7.024], [5.183, 6.492, 11.997], [0.884, 2.815, 6.292], [3.536, 6.479, 7.57], [10.151, 1.482, 9.153], [1.424, 10.497, 6.371], [8.848, 4.271, 8.537], [2.868, 0.084, 5.634], [5.616, 8.594, 6.129], [5.305, 5.977, 9.456], [0.703, 9.109, 6.052], [7.336, 4.95, 10.727], [2.488, 3.438, 11.9], [5.789, 9.683, 10.383], [10.112, 3.799, 6.203], [4.078, 2.586, 9.799], [3.682, 6.272, 9.18], [1.507, 2.741, 7.808], [3.474, 7.585, 10.186], [9.734, 1.292, 14.556], [4.73, 9.249, 15.507], [2.575, 5.266, 9.731], [3.081, 8.657, 20.016], [6.653, 6.134, 20.193], [10.103, 0.61, 22.297], [8.355, 9.994, 22.01], [4.808, 0.939, 17.964], [6.603, 9.672, 23.822], [8.354, 7.27, 21.818], [8.351, 2.02, 21.81], [1.4, 7.52, 19.781], [10.078, 6.21, 12.834], [6.146, 9.705, 16.263], [4.852, 8.524, 23.399], [4.897, 6.156, 18.194], [3.198, 3.323, 19.732], [1.352, 8.526, 23.402], [1.352, 4.747, 22.012], [8.31, 8.901, 17.962], [4.852, 9.995, 22.007], [8.352, 3.271, 23.396], [6.516, 3.296, 19.849], [8.353, 4.745, 22.01], [1.419, 8.832, 18.145], [8.341, 7.516, 19.663], [3.104, 1.979, 23.766], [3.107, 7.23, 23.775], [8.323, 0.828, 18.127], [6.602, 5.859, 22.301], [6.668, 8.627, 19.927], [10.098, 5.184, 18.152], [10.344, 9.722, 16.314], [4.85, 4.747, 22.011], [6.599, 7.231, 23.77], [6.602, 1.979, 23.764], [2.924, 2.184, 15.814], [2.905, 5.833, 15.94], [4.849, 7.271, 21.815], [3.064, 6.14, 20.162], [4.85, 2.021, 21.81], [10.099, 1.978, 23.769], [1.352, 9.996, 22.01], [3.102, 0.61, 22.295], [1.349, 7.273, 21.82], [1.388, 0.86, 18.048], [8.225, 2.128, 19.653], [8.354, 8.523, 23.401], [1.491, 2.171, 19.615], [3.101, 9.672, 23.823], [1.349, 2.023, 21.812], [4.851, 3.271, 23.396], [10.104, 9.67, 23.826], [10.1, 7.228, 23.778], [3.126, 9.97, 18.449], [10.102, 5.861, 22.304], [10.085, 10.071, 18.337], [1.351, 3.274, 23.398], [6.604, 0.608, 22.295], [3.101, 5.862, 22.303], [4.808, 2.167, 16.183], [10.116, 6.074, 20.068], [3.132, 0.824, 20.086], [6.538, 0.793, 20.074], [4.845, 2.224, 19.625], [4.855, 7.417, 19.728], [6.581, 9.972, 18.403], [6.602, 4.42, 23.824], [5.395, 3.677, 14.606], [8.755, 3.687, 18.538], [10.122, 1.142, 20.046], [8.405, 7.771, 14.43], [10.102, 4.419, 23.826], [9.158, 5.996, 14.546], [3.1, 4.42, 23.826], [6.869, 2.023, 15.746], [2.776, 6.508, 12.654], [1.369, 6.35, 18.127], [3.748, 1.107, 12.077], [6.673, 4.878, 18.369], [1.611, 7.52, 16.284], [4.927, 3.488, 17.663], [1.343, 5.18, 11.453], [9.677, 3.592, 10.85], [10.076, 8.699, 19.866], [8.22, 10.164, 13.256], [8.287, 9.721, 15.448], [4.272, 5.777, 14.338], [8.857, 8.29, 11.994], [3.095, 4.896, 18.116], [4.596, 10.471, 14.365], [8.355, 6.272, 18.071], [1.242, 0.842, 15.433], [10.349, 5.97, 16.118], [7.655, 2.392, 13.278]]}, "structure_after_r2SCAN": {"cell_angstrom": [10.5, 10.5, 29.0], "elements": "O Si O O O O Si O O O Si O O Si O O Si Si Si O O Si O O O Si Si O Si O O O Si O O Si Si O O Si O Si O Si O O O O Si Si O O Si O O Si O O Si O O O O O O O Si O O O Si O O O Hf O O O O O Hf O O Hf O O Hf O O O Hf O O O Hf O O O Hf O Hf O O O O O O O O O O O Hf O O Hf Hf Hf O O Hf O O Hf Hf Hf Hf Hf Hf Hf O O O Hf Hf Hf O O O O O O Hf O O O O O Gd Gd O Gd O O O Gd Gd Gd Gd O O Gd O O", "tags": "01001000101100110111010010110011010010011000100000010010000101110110111111221222111211221221211221211122211212222211212222212122211111112111121211111111111111111111", "positions_angstrom": [[7.891, 5.193, 6.312], [9.375, 1.923, 10.367], [6.822, 0.282, 8.042], [1.609, 0.13, 7.993], [1.825, 1.67, 10.279], [0.536, 1.276, 5.871], [8.693, 3.921, 6.977], [8.406, 7.182, 8.014], [3.278, 8.6, 15.837], [0.491, 7.145, 7.906], [8.798, 4.675, 10.073], [7.864, 1.867, 9.835], [2.058, 3.404, 5.363], [9.74, 7.282, 8.952], [9.781, 5.986, 10.041], [7.107, 7.296, 10.586], [4.563, 2.6, 8.251], [3.48, 10.112, 12.872], [3.746, 7.216, 11.668], [7.561, 4.053, 14.735], [5.439, 8.671, 7.746], [8.853, 0.902, 12.995], [3.94, 5.146, 5.224], [1.858, 6.798, 5.633], [3.827, 8.716, 12.164], [4.308, 0.776, 5.922], [6.926, 2.616, 14.264], [1.997, 10.137, 13.447], [6.03, 9.64, 8.896], [7.02, 7.79, 5.84], [4.883, 7.951, 17.767], [4.796, 7.093, 14.317], [7.302, 1.797, 8.308], [9.746, 8.491, 9.981], [4.41, 7.724, 5.478], [0.564, 7.515, 6.31], [6.19, 6.001, 10.546], [9.622, 7.086, 5.682], [4.414, 2.258, 5.174], [3.186, 2.149, 11.076], [9.754, 1.075, 11.658], [1.221, 1.483, 8.795], [6.127, 2.892, 8.349], [3.434, 6.524, 5.96], [1.006, 2.739, 17.806], [3.928, 3.719, 7.297], [5.436, 10.142, 5.565], [4.317, 1.161, 7.514], [8.194, 6.815, 6.433], [3.628, 3.622, 5.708], [8.135, 2.38, 7.024], [5.092, 6.173, 11.798], [0.884, 2.815, 6.292], [3.536, 6.479, 7.57], [10.138, 1.434, 9.049], [1.424, 10.497, 6.371], [8.848, 4.271, 8.537], [2.868, 0.084, 5.634], [5.616, 8.594, 6.129], [5.22, 5.593, 9.31], [0.703, 9.109, 6.052], [7.326, 4.791, 10.73], [2.848, 3.415, 12.041], [5.801, 9.73, 10.386], [10.112, 3.799, 6.203], [4.119, 2.531, 9.799], [3.626, 6.037, 9.103], [1.507, 2.741, 7.808], [3.498, 7.357, 10.074], [9.694, 0.96, 14.369], [4.741, 8.506, 15.043], [2.474, 5.06, 9.628], [3.132, 7.69, 19.427], [6.71, 5.176, 19.556], [10.165, -0.355, 21.667], [8.418, 9.028, 21.38], [4.793, 0.008, 17.421], [6.666, 8.706, 23.192], [8.416, 6.305, 21.188], [8.413, 1.055, 21.18], [1.479, 6.542, 19.171], [9.864, 5.695, 12.673], [6.154, 8.945, 15.783], [4.914, 7.559, 22.769], [4.931, 5.211, 17.533], [3.245, 2.386, 19.115], [1.414, 7.561, 22.773], [1.414, 3.782, 21.382], [8.38, 8.04, 17.504], [4.914, 9.029, 21.377], [8.414, 2.306, 22.766], [6.614, 2.353, 19.258], [8.415, 3.78, 21.38], [1.433, 7.934, 17.597], [8.388, 6.582, 19.078], [3.166, 1.014, 23.136], [3.169, 6.265, 23.145], [8.316, -0.053, 17.473], [6.665, 4.894, 21.671], [6.694, 7.649, 19.369], [10.175, 4.284, 17.573], [10.379, 9.102, 15.842], [4.912, 3.781, 21.381], [6.661, 6.266, 23.14], [6.664, 1.014, 23.134], [2.969, 1.768, 15.607], [2.872, 4.997, 15.281], [4.911, 6.306, 21.185], [3.129, 5.177, 19.549], [4.912, 1.055, 21.18], [10.161, 1.012, 23.139], [1.414, 9.03, 21.38], [3.164, -0.355, 21.665], [1.411, 6.308, 21.19], [1.508, -0.042, 17.542], [8.275, 1.215, 19.033], [8.416, 7.558, 22.771], [1.574, 1.282, 19.056], [3.163, 8.707, 23.193], [1.411, 1.057, 21.183], [4.913, 2.306, 22.766], [10.166, 8.705, 23.196], [10.162, 6.263, 23.148], [3.174, 9.042, 17.926], [10.164, 4.896, 21.674], [10.159, 9.135, 17.863], [1.413, 2.308, 22.768], [6.666, -0.357, 21.665], [3.163, 4.896, 21.673], [4.826, 1.243, 15.675], [10.188, 5.097, 19.461], [3.189, -0.106, 19.528], [6.599, -0.146, 19.481], [4.914, 1.322, 19.04], [4.886, 6.413, 19.101], [6.596, 9.014, 17.909], [6.664, 3.454, 23.194], [5.302, 2.874, 14.166], [8.855, 2.772, 17.963], [10.161, 0.171, 19.423], [8.37, 7.412, 14.178], [10.164, 3.453, 23.196], [8.901, 5.556, 14.344], [3.162, 3.454, 23.196], [6.929, 1.367, 15.314], [2.628, 6.321, 12.467], [1.444, 5.417, 17.503], [3.784, 0.913, 11.946], [6.761, 3.936, 17.687], [1.636, 6.716, 15.655], [5.055, 2.511, 17.187], [1.269, 4.902, 11.394], [9.716, 3.504, 10.785], [10.15, 7.704, 19.322], [8.243, 9.897, 12.931], [8.284, 9.477, 15.168], [4.229, 4.925, 13.71], [8.693, 7.959, 11.858], [3.134, 3.855, 17.324], [4.57, 10.029, 14.17], [8.454, 5.396, 17.451], [1.18, 0.44, 15.246], [10.346, 5.222, 15.584], [7.734, 2.105, 12.94]]}, "run_times": ["melt and quench of 2 cells with the learned potential PET-MAD, 64 runs (164 atoms): 2,354 to 4,982 s each on 4 vCPUs (AMD EPYC, Intel Xeon).", "r²SCAN relaxation in VASP, 128 runs (164 atoms): 1,077 to 14,718 s each on 16 vCPUs (AMD EPYC, Intel Xeon).", "HSE06 single point in VASP, 4 runs (164 atoms): 1,086 to 1,858 s each on 16 vCPUs (AMD EPYC)."]}